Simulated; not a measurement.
{"formula": "Sr2Ca3Au2", "space_group": "C2/m", "property": "Bader charges", "method": {"name": "r²SCAN, with Bader's analysis of the density", "program": "our DFT code", "known_error": "In our tests on over 100 crystals, our DFT code's and VASP's mean charges of an element differed by 0.01 e in the median, and by about 0.3 e at most, in perchlorates, where our DFT code's match a calculation with all the electrons."}, "notes": ["Sites are numbered by element in the order of the structure's list, and are given only where an element's atoms differ by 0.05 e or more.", "A Bader charge is not an oxidation state: in a salt it's usually smaller, and in an alloy it also counts how the atoms share the space.", "Our own script averages the atoms' charges, and gives any maximum of the density on a bond between two like atoms of a non-metal or metalloid to those atoms.", "Electrons between the atoms, as in an electride, count as an atom's unless the density has a maximum there.", "The values leave out spin–orbit coupling."], "structure": {"cell": {"a": 13.24, "b": 4.212, "c": 9.785, "beta": 117.09}, "sites": [["Sr", "4i", 0.3363, 0, 0.2034], ["Ca", "2a", 0, 0, 0], ["Ca", "4i", 0.1256, 0, 0.4305], ["Au", "4i", 0.3373, 0, 0.764]], "relaxed_in": "r²SCAN", "starting_structure": "a calculated one from the Alexandria database"}, "values": {"mean_charges_e": {"Sr": 1.12, "Ca": 0.9, "Au": -2.46}, "charges_of_unlike_sites_e": {"Ca1": 0.98, "Ca2": 0.85}, "mean_basin_volumes_Å3": {"Sr": 27.6, "Ca": 26.0, "Au": 54.9}}, "ground_state": {"method": "r²SCAN", "program": "our DFT code", "energy_above_hull_meV_per_atom": 23, "magnetic_order": "none"}, "run_times": {"this_property": ["Our DFT code, r²SCAN single point with Bader charges (7 atoms, 400 k-points): 9 s on 16 vCPUs (AMD EPYC)."]}}